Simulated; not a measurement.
{"formula": "OsS2", "space_group": "Pa-3", "property": "surface energy and band edges", "of": {"face": "(1 1 0)", "termination": "S, with Os2S2 at 1.08 Å beneath it as cut"}, "method": {"name": "r²SCAN on a slab, with HSE06 for the band edges that are marked so", "program": "dft", "known_error": "In our tests on ten faces, ionisation energies were on average 0.4 eV off in HSE06 and 0.8 in r²SCAN, and up to 1.1 and 1.7 too low (MgO), and seven faces' affinities 0.3 and 0.4 eV off on average, and up to 0.9 and 1.2; the surface energy is untested."}, "notes": ["The band edges are the crystal's own, and leave out the face's states in the gap.", "The cut isn't flat, but goes round some atoms.", "The cut breaks 13.3 Os–S (2.36 Å) and 4.4 S–S (2.25 Å) bonds per nm², for the two new faces together.", "The slab is bare and stoichiometric. A learned potential (PET-OMat) chose its cut and starting positions, from which r²SCAN relaxed it, with its middle held. A reconstruction may have been missed.", "The remaining notes are on the crystal's structure and ground state.", "The ground state's two gaps alone don't show whether spin–orbit coupling has inverted the bands."], "caution": "Some of these results are doubtful; see the notes after them.", "values": {"surface_energy_J_per_m2": 1.8, "ionisation_energy_eV": 5.5, "electron_affinity_eV": 5.36, "ionisation_energy_hse06_eV": 5.84, "electron_affinity_hse06_eV": 5.07, "filled_surface_states_above_valence_top_eV": 0.3, "tensile_surface_stress_averaged_over_directions_N_per_m": 0.1, "outer_atoms_move_out_from_slab_middle_A": {"S": -0.12}}, "structure": {"cell": {"a": 5.639}, "sites": [["Os", "4a", 0, 0, 0], ["S", "8c", 0.385, 0.385, 0.385]], "relaxed_in": "r²SCAN", "starting_structure": "a measured one from the Crystallography Open Database", "slab": {"atoms": 60, "thickness_A": 19.9, "surface_cell": {"a": 5.64, "b": 7.97, "gamma": 90.0}}}, "ground_state": {"method": "r²SCAN", "program": "dft", "energy_above_hull_meV_per_atom": 0, "magnetic_order": "none"}, "notes_on_the_results": {"notes": ["The whole of the slab's own gap lies at least 0.2 eV above the crystal's gap. In a thick crystal, charge would pass between the face and the inside and bend the bands, so the ionisation energy and the affinity may be too high by about as much.", "The band edges in HSE06 rest on its gap for the crystal, of 0.77 eV. In our tests on eight semiconductors of Ru or Ir, HSE06's gaps were 0.3 eV wider than measured on average, and r²SCAN's were the nearer in six.", "The values leave out spin–orbit coupling, which takes the crystal's gap from 0.14 to 0.07 eV, and can move both band edges. If it inverts the bands, the real face may have states that cross the gap.", "The remaining notes are on the crystal's structure and ground state.", "Learned potentials relaxed some other structures of this formula and put them higher, and DFT didn't calculate them, so one may still be lower.", "In r²SCAN, a gap as narrow as this crystal's is often half the real one, or less."]}, "run_times": {"this_property": ["The learned potential PET-OMat, first guess at the structure, which DFT may not use (12 atoms): 10 s on 4 vCPUs (Intel Xeon).", "The learned potential PET-OMat, screening and relaxations of candidate slabs, 3 runs (at most 128 atoms): from 55 s (1 face) to 3.2 min (8 faces) on 16 vCPUs, summing to 5.5 min.", "r²SCAN relaxation in a fixed cell (24 atoms, 16 k-points, cell with vacuum, 6 steps): 47 s on 4 vCPUs (Intel Xeon 6975P-C).", "r²SCAN relaxation in a fixed cell, 6 runs (cell with vacuum): from 22 s (48 atoms, 9 k-points, 8 steps) to 87 s (60 atoms, 12 k-points, 6 steps) on 16 vCPUs (Intel Xeon), summing to 4.4 min.", "r²SCAN single point, 6 runs: from 7 s (12 atoms, 150 k-points) to 3.2 min (12 atoms, 980 k-points) on 4 vCPUs, summing to 4.8 min.", "r²SCAN single point, 6 runs (cell with vacuum): from 14 s (48 atoms, 9 k-points) to 66 s (60 atoms, 20 k-points) on 16 vCPUs (Intel Xeon), summing to 3.7 min.", "r²SCAN single point with band energies, 2 runs (cell with vacuum): 1.8 min (36 atoms, 25 k-points, bands at 28 k-points) and 1.9 min (60 atoms, 20 k-points, bands at 22 k-points) on 16 vCPUs (Intel Xeon).", "r²SCAN single point with band energies (12 atoms, 5×5×5 k-mesh, bands at 1 k-point): 6 s on 4 vCPUs (Intel Xeon).", "HSE06 single point with band energies (12 atoms, 5×5×5 k-mesh, bands at 1 k-point): 20 s on 16 vCPUs (Intel Xeon).", "HSE06 single point, 4 runs: from 15 s (12 atoms, 5×5×5 k-mesh) to 3.5 min (48 atoms, 9 k-points, cell with vacuum) on 16 vCPUs, summing to 6.3 min.", "Together these used 6.8 vCPU-hours.", "These runs were for 3 cuts of its faces together."]}}